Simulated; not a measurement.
{"material": "amorphous BeO on 4H-SiC", "family": "amorphous insulators on GaN and silicon carbide", "design": {"channel": "4H-SiC", "host": "Be", "guest": "Be", "share": 0.4, "nitrogen": 0}, "what": "one cell of amorphous BeO", "formula": "Be76O76", "method": "Quenched from the melt with the learned potential PET-MAD, which also gave the vibrations, and relaxed with its cell in r²SCAN (our DFT code). The gap with vibrations is from one snapshot, so its difference from the gap at rest is noisy. A gap is at Γ. It passes over one filled level for every 20 anions, and up to as many empty ones that are spread over fewer than ten atoms. The optical permittivity is from r²SCAN in VASP.", "check_against_measurements": {"summary": "Barriers for holes were compared with 18 photoemission values from three groups, mostly of simple oxides on GaN. A change of insulator within one group's values was 0.63 eV off, against 1.03 eV for predicting no change, but among the metal oxides alone it was hardly better than predicting no change. Barriers for electrons failed the same check (1.6 eV off, no better than no change), and oxynitrides, the interface's own dipole and the other properties are unchecked.", "properties": {"barrier for holes": {"bar": "missed, with an error in a change of 0.63 eV, where 0.5 was allowed and predicting no change gives 1.03", "least_change_taken_as_resolved": "0.65 eV"}}, "failed": {"barrier for electrons": "an error in a change of 1.63 eV, against a bar of 0.50 and 1.60 for predicting no change"}}, "known_limit": "Against 12 measured cases on GaN and SiC, ten of this method's conduction edges were within about 0.8 eV, as often high as low. MgO's was about 3 eV too low, and that of an oxide of Al and Ti 1.5 eV too high. So a change in the barrier for electrons between insulators was no better than predicting none.", "caveats": ["By our own rule, a cell is partly crystallised if its cations' strongest Bragg peak is over half a perfect crystal's. Glassy ones have 0.15 to 0.4 of it, and some lie between.", "The hybrid's gaps of these glasses can miss those of real films by about 2 eV either way. Silica's is 9.9 eV against a measured 8.9 (Afanas'ev and Stesmans, 2000), and MgO's barriers on GaN are 2.3 eV for holes and 0.1 for electrons, against a measured 1.2 and 2.8 (Supardan and colleagues, 2019)."], "quench_ps": 14.7, "partly_crystallised": false, "density_g_cm3": 2.3, "optical_permittivity_zz": 2.59, "gap_ev": {"r2scan": 5.5, "hse06": 6.653, "dielectric_dependent_pbe0": 8.751, "dielectric_dependent_pbe0_with_vibrations": 8.182}, "cations": {"Be": {"anions_around": 3.566, "median_bond_angstrom": 1.599}}, "largest_force_left_ev_angstrom": 0.046, "structure_from_learned_potential": {"lattice_angstrom": [[11.136, 0.0, 0.0], [0.0, 11.136, 0.0], [0.0, 0.0, 11.136]], "sites_fractional": [["Be", 0.9335, 0.2665, 0.9934], ["Be", 0.5069, 0.4611, 0.2334], ["O", 0.3837, 0.4015, 0.1737], ["O", 0.4658, 0.7131, 0.7566], ["O", 0.7454, 0.7021, 0.5358], ["O", 0.3804, 0.7281, 0.3695], ["O", 0.368, 0.2621, 0.7181], ["O", 0.1747, 0.7843, 0.1038], ["Be", 0.4039, 0.9758, 0.5085], ["O", 0.9803, 0.2451, 0.7558], ["Be", 0.8746, 0.6499, 0.5342], ["O", 0.1333, 0.9441, 0.9403], ["O", 0.5918, 0.2588, 0.6484], ["O", 0.675, 0.092, 0.4821], ["O", 0.6176, 0.3827, 0.2101], ["Be", 0.7645, 0.5723, 0.9991], ["Be", 0.5059, 0.0567, 0.1702], ["O", 0.4211, 0.8479, 0.1718], ["Be", 0.9482, 0.932, 0.2195], ["O", 0.9716, 0.7363, 0.5109], ["Be", 0.1689, 0.8896, 0.2021], ["Be", 0.4897, 0.8356, 0.6784], ["Be", 0.6465, 0.6058, 0.5115], ["Be", 0.8309, 0.7326, 0.1661], ["Be", 0.4282, 0.5915, 0.7093], ["O", 0.1388, 0.101, 0.3947], ["Be", 0.478, 0.6328, 0.3265], ["O", 0.5894, 0.4952, 0.5719], ["Be", 0.4655, 0.7922, 0.8716], ["Be", 0.8864, 0.1466, 0.2968], ["Be", 0.6907, 0.8969, 0.2447], ["O", 0.434, 0.4907, 0.3671], ["Be", 0.135, 0.4095, 0.4845], ["O", 0.1881, 0.4222, 0.3532], ["O", 0.34, 0.8573, 0.932], ["O", 0.3688, 0.4915, 0.784], ["Be", 0.8279, 0.4228, 0.4492], ["O", 0.6254, 0.0207, 0.2366], ["Be", 0.0349, 0.3719, 0.8243], ["Be", 0.1032, 0.0027, 0.6685], ["Be", 0.571, 0.2612, 0.1662], ["Be", 0.0244, 0.1999, 0.4303], ["Be", 0.2409, 0.6053, 0.5655], ["O", 0.1769, 0.8848, 0.7361], ["O", 0.8956, 0.1375, 0.442], ["O", 0.0953, 0.6667, 0.3224], ["O", 0.1613, 0.1332, 0.6498], ["Be", 0.0371, 0.7409, 0.0751], ["O", 0.0078, 0.2435, 0.2825], ["O", 0.6956, 0.8701, 0.384], ["Be", 0.7602, 0.3866, 0.8493], ["O", 0.2171, 0.2343, 0.2013], ["Be", 0.8369, 0.5629, 0.2513], ["Be", 0.0485, 0.6385, 0.858], ["O", 0.7405, 0.3279, 0.4887], ["Be", 0.7424, 0.2076, 0.4233], ["Be", 0.0752, 0.0387, 0.0286], ["Be", 0.653, 0.9005, 0.7542], ["O", 0.8493, 0.9298, 0.5702], ["Be", 0.603, 0.9918, 0.3887], ["Be", 0.7444, 0.3108, 0.0184], ["O", 0.384, 0.5983, 0.5713], ["O", 0.781, 0.8978, 0.8031], ["O", 0.8775, 0.5119, 0.5411], ["Be", 0.9396, 0.3599, 0.2169], ["Be", 0.3017, 0.3726, 0.7531], ["O", 0.8444, 0.4348, 0.3073], ["Be", 0.7322, 0.1067, 0.1892], ["O", 0.4987, 0.0228, 0.0327], ["O", 0.3345, 0.0502, 0.7976], ["Be", 0.3119, 0.4674, 0.2919], ["O", 0.715, 0.4489, 0.9593], ["O", 0.7078, 0.8036, 0.1471], ["O", 0.8523, 0.3186, 0.1134], ["Be", 0.5745, 0.1283, 0.9789], ["O", 0.809, 0.2618, 0.8959], ["Be", 0.8351, 0.2403, 0.7493], ["O", 0.218, 0.7314, 0.5193], ["Be", 0.388, 0.8617, 0.311], ["Be", 0.9808, 0.736, 0.3687], ["Be", 0.7499, 0.3462, 0.2342], ["Be", 0.2206, 0.8526, 0.9948], ["Be", 0.4825, 0.7296, 0.125], ["O", 0.6183, 0.876, 0.6232], ["Be", 0.2866, 0.5704, 0.8647], ["Be", 0.9959, 0.1267, 0.8347], ["O", 0.4594, 0.1854, 0.1967], ["O", 0.1718, 0.61, 0.798], ["O", 0.3123, 0.594, 0.9968], ["Be", 0.8527, 0.9819, 0.7129], ["O", 0.7899, 0.1197, 0.6753], ["O", 0.5317, 0.7721, 0.9991], ["O", 0.0194, 0.3762, 0.9615], ["O", 0.9807, 0.5034, 0.7645], ["Be", 0.9684, 0.8734, 0.5074], ["Be", 0.2115, 0.7392, 0.3729], ["Be", 0.3653, 0.7381, 0.5102], ["O", 0.1541, 0.5076, 0.575], ["Be", 0.4689, 0.5064, 0.502], ["Be", 0.363, 0.5357, 0.1143], ["Be", 0.0927, 0.2595, 0.6613], ["O", 0.2506, 0.5707, 0.2009], ["O", 0.051, 0.4448, 0.1852], ["Be", 0.5001, 0.2381, 0.7461], ["O", 0.7543, 0.2134, 0.2846], ["Be", 0.8182, 0.0619, 0.5309], ["O", 0.0675, 0.6135, 0.0166], ["Be", 0.1193, 0.5059, 0.7118], ["Be", 0.2079, 0.6375, 0.08], ["Be", 0.8404, 0.7844, 0.8623], ["Be", 0.7196, 0.7279, 0.383], ["O", 0.3793, 0.8591, 0.5868], ["Be", 0.1295, 0.333, 0.25], ["O", 0.9805, 0.7653, 0.8513], ["O", 0.6073, 0.6413, 0.3828], ["Be", 0.1164, 0.9545, 0.4005], ["O", 0.541, 0.155, 0.851], ["Be", 0.1362, 0.1314, 0.2506], ["O", 0.1049, 0.0123, 0.167], ["O", 0.9894, 0.004, 0.7615], ["Be", 0.129, 0.5427, 0.2699], ["O", 0.3443, 0.0898, 0.5495], ["O", 0.9923, 0.8917, 0.3524], ["O", 0.7546, 0.6994, 0.9332], ["O", 0.657, 0.1975, 0.0706], ["O", 0.5257, 0.9141, 0.8109], ["Be", 0.6696, 0.7698, 0.0181], ["O", 0.0675, 0.297, 0.5226], ["Be", 0.0361, 0.4783, 0.0486], ["O", 0.104, 0.9327, 0.5425], ["Be", 0.883, 0.469, 0.6723], ["O", 0.9419, 0.816, 0.1328], ["Be", 0.2153, 0.1128, 0.5155], ["O", 0.2246, 0.8799, 0.3275], ["Be", 0.6645, 0.371, 0.6025], ["O", 0.1605, 0.3665, 0.7505], ["Be", 0.2642, 0.9415, 0.8335], ["O", 0.7788, 0.3834, 0.7123], ["O", 0.8445, 0.6878, 0.3147], ["Be", 0.7255, 0.8482, 0.5389], ["O", 0.4835, 0.6025, 0.1794], ["Be", 0.6649, 0.1516, 0.6121], ["Be", 0.4463, 0.8936, 0.0386], ["O", 0.4643, 0.9582, 0.387], ["Be", 0.4634, 0.0378, 0.841], ["O", 0.8583, 0.0391, 0.2081], ["O", 0.0007, 0.138, 0.9719], ["O", 0.8272, 0.5929, 0.1202], ["Be", 0.3101, 0.1356, 0.6877], ["Be", 0.0575, 0.884, 0.8248], ["Be", 0.2097, 0.8453, 0.6035], ["Be", 0.3487, 0.265, 0.1845]]}, "structure_after_r2scan": {"lattice_angstrom": [[11.277, -0.027, -0.246], [-0.027, 10.971, -0.139], [-0.246, -0.139, 11.099]], "sites_fractional": [["Be", 0.9268, 0.2648, 0.9924], ["Be", 0.5025, 0.4599, 0.237], ["O", 0.3761, 0.3986, 0.176], ["O", 0.4883, 0.7061, 0.7527], ["O", 0.7566, 0.7076, 0.5361], ["O", 0.3749, 0.7299, 0.3699], ["O", 0.3699, 0.259, 0.7246], ["O", 0.1739, 0.7873, 0.0886], ["Be", 0.4092, 0.9753, 0.5075], ["O", 0.9834, 0.2468, 0.7568], ["Be", 0.8841, 0.6563, 0.5375], ["O", 0.1372, 0.9548, 0.9437], ["O", 0.5932, 0.2645, 0.652], ["O", 0.6714, 0.1001, 0.4798], ["O", 0.6127, 0.3827, 0.2115], ["Be", 0.7619, 0.5728, 0.9993], ["Be", 0.5001, 0.0519, 0.168], ["O", 0.4144, 0.8465, 0.1654], ["Be", 0.9495, 0.9313, 0.2126], ["O", 0.9872, 0.746, 0.5281], ["Be", 0.1586, 0.8841, 0.1942], ["Be", 0.5117, 0.8297, 0.6745], ["Be", 0.6508, 0.6148, 0.5147], ["Be", 0.8371, 0.7333, 0.1637], ["Be", 0.4342, 0.5872, 0.7089], ["O", 0.1371, 0.0999, 0.3946], ["Be", 0.4758, 0.6366, 0.3301], ["O", 0.592, 0.5056, 0.5766], ["Be", 0.4822, 0.7846, 0.868], ["Be", 0.8771, 0.1404, 0.3063], ["Be", 0.7207, 0.918, 0.2446], ["O", 0.4358, 0.4914, 0.369], ["Be", 0.1374, 0.4095, 0.4871], ["O", 0.1905, 0.421, 0.3576], ["O", 0.3421, 0.8455, 0.9168], ["O", 0.3704, 0.4949, 0.7867], ["Be", 0.8271, 0.4257, 0.4508], ["O", 0.6209, 0.0236, 0.2357], ["Be", 0.0384, 0.3722, 0.8288], ["Be", 0.1062, 0.0007, 0.6685], ["Be", 0.561, 0.2626, 0.1597], ["Be", 0.0258, 0.1966, 0.432], ["Be", 0.2447, 0.6061, 0.5643], ["O", 0.1622, 0.8681, 0.7296], ["O", 0.9034, 0.131, 0.4453], ["O", 0.0935, 0.6655, 0.3274], ["O", 0.1662, 0.1313, 0.6526], ["Be", 0.0285, 0.7496, 0.0363], ["O", 0.0037, 0.2385, 0.2833], ["O", 0.7008, 0.8769, 0.3853], ["Be", 0.7557, 0.3865, 0.8469], ["O", 0.2097, 0.2295, 0.2013], ["Be", 0.8404, 0.5629, 0.2539], ["Be", 0.0523, 0.6279, 0.8623], ["O", 0.7317, 0.3378, 0.4867], ["Be", 0.7124, 0.219, 0.4179], ["Be", 0.0705, 0.0398, 0.0302], ["Be", 0.6674, 0.9025, 0.7624], ["O", 0.85, 0.9363, 0.5692], ["Be", 0.6003, 0.9885, 0.3812], ["Be", 0.7403, 0.3097, 0.0144], ["O", 0.3829, 0.5965, 0.5714], ["O", 0.7963, 0.901, 0.8085], ["O", 0.8845, 0.5156, 0.5444], ["Be", 0.9366, 0.3555, 0.2197], ["Be", 0.3045, 0.372, 0.7583], ["O", 0.8439, 0.4345, 0.3097], ["Be", 0.72, 0.1116, 0.1866], ["O", 0.4953, 0.019, 0.0287], ["O", 0.3449, 0.029, 0.778], ["Be", 0.31, 0.4667, 0.2956], ["O", 0.7091, 0.4483, 0.9564], ["O", 0.7176, 0.8089, 0.1519], ["O", 0.8466, 0.3158, 0.1133], ["Be", 0.5704, 0.1227, 0.9767], ["O", 0.8051, 0.2607, 0.8923], ["Be", 0.8392, 0.2434, 0.7498], ["O", 0.2204, 0.7347, 0.5197], ["Be", 0.3877, 0.8611, 0.306], ["Be", 0.984, 0.7377, 0.3679], ["Be", 0.7466, 0.3482, 0.2328], ["Be", 0.2271, 0.8589, 0.9857], ["Be", 0.4755, 0.7246, 0.1222], ["O", 0.6344, 0.8821, 0.6294], ["Be", 0.29, 0.5749, 0.8677], ["Be", 0.9993, 0.1282, 0.8359], ["O", 0.4533, 0.1839, 0.1895], ["O", 0.1751, 0.6164, 0.8021], ["O", 0.3097, 0.5933, 0.0026], ["Be", 0.8589, 0.9828, 0.7126], ["O", 0.7913, 0.1241, 0.675], ["O", 0.5337, 0.7659, 0.0031], ["O", 0.0132, 0.373, 0.9633], ["O", 0.9877, 0.5091, 0.7701], ["Be", 0.9598, 0.8888, 0.4987], ["Be", 0.2144, 0.7396, 0.3695], ["Be", 0.3645, 0.746, 0.5144], ["O", 0.1549, 0.5112, 0.5796], ["Be", 0.471, 0.511, 0.5041], ["Be", 0.3552, 0.5341, 0.1198], ["Be", 0.0969, 0.2586, 0.6642], ["O", 0.2452, 0.5714, 0.204], ["O", 0.0464, 0.4417, 0.1896], ["Be", 0.5026, 0.2376, 0.746], ["O", 0.7522, 0.215, 0.2869], ["Be", 0.8181, 0.0714, 0.5312], ["O", 0.0668, 0.6056, 0.0143], ["Be", 0.1256, 0.5078, 0.7156], ["Be", 0.2024, 0.6399, 0.079], ["Be", 0.846, 0.7895, 0.877], ["Be", 0.7202, 0.7333, 0.3791], ["O", 0.4092, 0.859, 0.585], ["Be", 0.1275, 0.3313, 0.2524], ["O", 0.9886, 0.7688, 0.8817], ["O", 0.6065, 0.6488, 0.3859], ["Be", 0.1134, 0.9535, 0.3973], ["O", 0.5436, 0.1488, 0.8464], ["Be", 0.1255, 0.1309, 0.2526], ["O", 0.0854, 0.0087, 0.1702], ["O", 0.9948, 0.0057, 0.7602], ["Be", 0.1274, 0.5427, 0.271], ["O", 0.3439, 0.09, 0.5447], ["O", 0.9854, 0.8888, 0.351], ["O", 0.7557, 0.7036, 0.9373], ["O", 0.6513, 0.198, 0.0695], ["O", 0.5436, 0.9079, 0.8188], ["Be", 0.671, 0.7713, 0.0255], ["O", 0.0718, 0.2967, 0.5256], ["Be", 0.0326, 0.4759, 0.053], ["O", 0.0918, 0.9386, 0.5385], ["Be", 0.8872, 0.4747, 0.6761], ["O", 0.946, 0.812, 0.1264], ["Be", 0.2151, 0.1113, 0.5157], ["O", 0.2157, 0.8788, 0.3221], ["Be", 0.6641, 0.3794, 0.6051], ["O", 0.1638, 0.368, 0.7577], ["Be", 0.2832, 0.9103, 0.7971], ["O", 0.7834, 0.3908, 0.7127], ["O", 0.8489, 0.6886, 0.3216], ["Be", 0.7309, 0.8548, 0.5392], ["O", 0.4784, 0.6014, 0.1838], ["Be", 0.6651, 0.1546, 0.6142], ["Be", 0.4447, 0.8884, 0.0325], ["O", 0.4632, 0.9605, 0.3821], ["Be", 0.4704, 0.0278, 0.8314], ["O", 0.8392, 0.0246, 0.2155], ["O", 0.9926, 0.1367, 0.9733], ["O", 0.8265, 0.5903, 0.1226], ["Be", 0.3142, 0.1297, 0.6846], ["Be", 0.0627, 0.89, 0.8322], ["Be", 0.1238, 0.8059, 0.5903], ["Be", 0.3403, 0.2603, 0.1841]]}, "run_times": ["r²SCAN and HSE06 on the channel's crystal in our DFT code (8 atoms): 8 s on 16 vCPUs (Intel Xeon).", "melt, quench and vibrations of the glass with PET-MAD, 6 runs (152 atoms): 3,662 to 5,825 s each on 4 vCPUs (AMD EPYC).", "r²SCAN relaxation of the glass in our DFT code, 6 runs (152 atoms): 61 to 230 s each on 16 vCPUs (AMD EPYC, Intel Xeon).", "levels of the glass in our DFT code, once with HSE06 and twice with dielectric-dependent PBE0, 6 runs (152 atoms): 126 to 235 s each on 16 vCPUs (AMD EPYC, Intel Xeon).", "melt and quench of the insulator on the channel with PET-MAD, 10 runs (322 atoms): 1,888 to 2,488 s each on 16 vCPUs (AMD EPYC).", "r²SCAN relaxation of the stack in our DFT code, 10 runs (418 atoms): 136 to 324 s each on 16 vCPUs (AMD EPYC)."]}